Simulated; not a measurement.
{"formula": "ZrMnAl", "space_group": "Amm2", "property": "orbital make-up of the electronic states", "method": {"name": "r²SCAN, with Löwdin's projections of the states", "program": "our DFT code", "known_error": "In our tests on 61 crystals, our DFT code and VASP agreed within 0.05 eV on a centre and 1 point on a share nine times in ten, but another choice of orbitals often changes a share by 10 to 60% of itself, and typically moves a centre by 0.1 eV, or by 0.3 for an early metal's d and 0.7 for a metal's p."}, "notes": ["Our DFT code projects the states on free atoms' orbitals, made orthogonal by Löwdin's method, and our own script averages over energy, so counts and shares are approximate.", "A shell's centre is the mean energy of the middle 80% of its filled states, over all its element's atoms, and its marks are the means around their 10% and 90% points. Its count includes its share of the bonds, so a formally empty shell has one too.", "Energies are from the Fermi level, and states are counted down to −12 eV, or −17 for Zr 4d and Al 3p. A shell may have gaps between its marks, so its centre is a mean and needn't be a level. Weight in a distant band can pull a mark far out, and the centre too.", "Densities of states are of both spins, and are converged to about 5%, except beside narrow peaks and in dips. Those at the Fermi level are averaged over about 0.1 eV, so beside a steep edge they take in its tail.", "The rest of the states lies in shells that aren't named, such as most elements' outer s, or in no orbital, as between the atoms. Most metals' empty p shells aren't projected on, so their neighbours' counts and shares take in part of that weight.", "The remaining notes are on the crystal's structure and ground state.", "r²SCAN can give a metal moments that are too large, or that the real one lacks, and can choose the wrong order.", "r²SCAN's large moments on Mn made several metals' volumes over 5% too large in our tests."], "caution": "The crystal's structure or ground state is in some doubt; see the notes after the results.", "structure": {"cell": {"a": 8.558, "b": 5.341, "c": 9.063}, "sites": [["Zr", "4c", 0.1825, 0, 0], ["Zr", "4c", 0.3153, 0, 0.3308], ["Mn", "2a", 0, 0, 0.4956], ["Mn", "2b", 0.5, 0, 0.8309], ["Mn", "4d", 0, 0.2424, 0.2547], ["Al", "4c", 0.244, 0, 0.6664], ["Al", "4e", 0.5, 0.2429, 0.0756]], "relaxed_in": "r²SCAN", "starting_structure": "a calculated one from the Materials Project"}, "values": {"filled_shells": {"Zr 4d": {"electrons_per_atom": 3.2, "centre_eV": -1.7, "lower_mark_eV": -4.4, "upper_mark_eV": -0.3}, "Mn 3d": {"electrons_per_atom": 5.6, "centre_eV": -2.93, "lower_mark_eV": -4.0, "upper_mark_eV": -1.0}, "Al 3p": {"electrons_per_atom": 2.5, "centre_eV": -3.01, "lower_mark_eV": -6.4, "upper_mark_eV": -0.8}}, "states_at_the_fermi_level_per_eV_per_atom": 0.56, "mean_states_per_eV_per_atom_in_ranges_from_the_fermi_level": {"−1.5 to 0 eV": 0.8, "−0.3 to 0 eV": 0.61, "0 to 0.3 eV": 0.69, "0 to 1.5 eV": 0.84}, "shares_at_the_fermi_level_percent": {"Zr 4d": 45, "Mn 3d": 31, "Al 3p": 12, "the rest": 11}, "states_at_the_fermi_level_per_eV_per_atom_of_its_element": {"Zr 4d": 0.76, "Mn 3d": 0.53, "Al 3p": 0.21}}, "ground_state": {"method": "r²SCAN", "program": "our DFT code", "energy_above_hull_meV_per_atom": 31, "magnetic_order": "ferrimagnetic", "kind_of_order_is_decided_in_this_method": false}, "notes_on_the_results": {"notes": ["Within 1.5 eV of the Fermi level the density of states, per eV and atom and averaged over about 0.1 eV, is highest (1.07) at −0.90 eV. Within 1.5 eV of the Fermi level it is lowest (0.56) at −0.05 eV.", "The remaining notes are on the crystal's structure and ground state.", "The crystal lies 31 meV per atom above another structure of this formula, one from our own calculations in space group Cmcm.", "The magnetic order is undecided, since the lowest states are too close to rank with confidence.", "Against the structure on which the magnetic orders were first compared, the lowest one's relaxation strains the crystal by up to 1.0% and shifts atoms by up to 0.09 Å."]}, "run_times": {"this_property": ["Our DFT code, r²SCAN single point with density of states (12 atoms, 256 k-points, 1,568-point k-mesh for the density of states, spin-polarised): 2.1 min on 16 vCPUs (AMD EPYC)."]}}